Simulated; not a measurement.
{"formula": "Mn2MoGa", "space_group": "P4/mmm", "property": "optical response and colour of a metal", "method": {"name": "r²SCAN", "program": "dft", "known_error": "In our tests on 21 metals, its reflectance near 633 nm missed the measured one by 4 percentage points in the median, but by 19 to 28 in copper, TiN and AuAl₂, and in an earlier test by 38 in VN."}, "notes": ["The spectrum is that of independent particles, without local fields or spin–orbit coupling. The free electrons' damping isn't calculated, but taken as 0.1 eV. The transitions between bands are smeared by 0.1 eV, and their lifetimes, which would smooth peaks and dips, are left out.", "A reflectance is a flat surface's at normal incidence, and the colour is that of its mirror reflection in daylight. They and ε are means over polarisations. The film is free-standing and has that mean ε, and the sunlight is AM1.5G. The sphere is far smaller than the wavelength, and a value for a range is a mean over photon energy. The dip is the lowest clear local minimum from 390 to 750 nm, and its place is only rough.", "These are the figures of the magnetic order that is given, and can change much with that order. The plasma energy and colour can be far off if the moments are false.", "The lowest plasmon is taken as the first energy at which ε₁ rises through zero with an ε₂ under 2, or under 5 if that zero is sharp. The strongest peak of energy loss can lie far higher. Over 8 eV ε₁ often grazes zero, so the plasmon can be many eV wide, and another zero could have counted. Its energy hasn't been tested against measurement.", "The remaining notes are on the crystal's structure and ground state.", "r²SCAN can give a metal moments that are too large, or that the real one lacks, and can choose the wrong order.", "r²SCAN's large moments on Mn made several metals' volumes over 5% too large in our tests."], "caution": "The crystal's structure or ground state is in some doubt; see the notes after the results.", "values": {"unscreened_plasma_energy_of_free_electrons_eV": 3.79, "least_unscreened_plasma_energy_over_polarisations_eV": 3.69, "polarisation_of_plasmon_and_onset": "none, as they are those of the mean ε", "lowest_plasmon_eV": 15.68, "interband_onset_eV": null, "reflectance_percent": {"450 nm": 51, "550 nm": 51, "633 nm": 46, "650 nm": 45}, "permittivity_at_633_nm": {"ε1": 13, "ε2": 17}, "dip_in_reflectance": {"wavelength_nm": 660, "reflectance_percent": 45}, "interband_ε2": {"0.5 eV": 40, "0.75 eV": 26, "1 eV": 28, "1.25 eV": 25, "1.5 eV": 20, "2 eV": 18, "3 eV": 21, "5 eV": 12}, "colour_CIELAB": {"L*": 76, "a*": -3, "b*": -1, "C*": 3}, "sunlight_absorbed_by_an_opaque_piece_percent": 47, "daylight_through_a_10_nm_film_percent": 20, "width_of_hyperbolic_range_eV": 0.0, "absorption_of_a_small_sphere_in_water_um2_per_um3": {"400 to 700 nm": 9.6, "700 to 1350 nm": 5.4}, "mean_interband_ε2_from_800_to_2500_nm": 27}, "structure": {"cell": {"a": 3.164, "c": 5.806}, "sites": [["Mn", "2g", 0, 0, 0.2464], ["Mo", "1c", 0.5, 0.5, 0], ["Ga", "1d", 0.5, 0.5, 0.5]], "relaxed_in": "r²SCAN", "starting_structure": "a calculated one from the Alexandria database"}, "ground_state": {"method": "r²SCAN", "program": "dft", "energy_above_hull_meV_per_atom": 119, "magnetic_order": "ferrimagnetic"}, "notes_on_the_results": {"notes": ["The free electrons' plasma energy is 3.79 eV (3.7 across c and 4.0 along c). The mean ε₁ first rises through zero at 0.77 eV, but with an ε₂ of 29 that is too damped to count as a plasmon. The lowest zero that is sharp, or has little loss, is the plasmon at 15.68 eV.", "Up to 8 eV, the mean ε₂ of the transitions between bands has a local peak of 22 at 2.3 eV. It is already over 1 at 0.3 eV, the lowest energy that is looked at, so no onset is given. A clear window, in which it stays under 1 just above the plasmon, is looked for only where the plasmon lies under 5 eV.", "At 633 nm, depending on the polarisation, it reflects 47% across c and 44% along c, a contrast of 3 points.", "Between 0.5 and 5 eV, a small sphere of it in water absorbs with its most prominent peak at 1.76 eV, where its cross-section for each volume is 7.5 μm² per μm³ and ε is 5.6 + 19i for the polarisation that absorbs most. By 5 eV that cross-section has risen further, to 44. The sphere's plasmon needs ε₁ near −3.5 and a small ε₂.", "From 3.42 eV to 3.68 eV, ε₁ is negative for one polarisation and positive for another, and that is the widest of several such stretches. But to count as hyperbolic it has to be larger in size than ε₂ in both, and no such range is 0.05 eV wide. Within that stretch it comes nearest at 3.60 eV, where ε is 0.54 + 19i across c and −0.55 + 19i along c.", "The remaining notes are on the crystal's structure and ground state.", "Another structure of this formula, one built by analogy in space group Fm-3m, lies 11 meV per atom below the crystal."]}, "run_times": {"this_property": ["r²SCAN single point with independent-particle optics (4 atoms, 3,888 k-points, 67 bands, k·p interpolation between the k-points, spin-polarised): 71 s on 4 vCPUs (AMD EPYC)."]}}